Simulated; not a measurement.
{"formula": "SrPb5S6", "space_group": "C2/m", "property": "relaxed structure and formation energy", "method": {"name": "r²SCAN+rVV10", "program": "dft"}, "notes": ["A learned potential took the relaxation's first steps, and DFT finished it. No distortion of lower symmetry was looked for, except any that an order of spins or orbitals brings, so the crystal may be unstable against one.", "The values with spin–orbit coupling rest on a further run, with no atom moved. All the others leave it out. In our tests on four compounds of Pb, formation energies lay 0.12 eV per atom below measured enthalpies on average without the coupling, and 0.03 below with it.", "The hull is built from a list of measured and predicted phases of these elements, in the same method. Most of those were relaxed by a learned potential and then loosely by DFT, which in a few left the potential's cell as it was.", "Without spin–orbit coupling, which lowers free atoms of Tl, Pb, Bi and Po, the cohesive energy is too high.", "A label such as Pb1 counts that element's sites, in the structure's order.", "The formation energy is relative to fcc Sr (ferromagnetic in r²SCAN+rVV10, unlike the real metal; the moments lower that metal by about 8 meV per Sr atom), fcc Pb and orthorhombic S₈.", "Our list of phases has no other structure of this formula, so none was compared.", "Without spin–orbit coupling, the gap in r²SCAN+rVV10 of a compound of Pb, Bi or Po can be far wider than the real one, as it is in PbTe and Bi₂Te₃.", "With spin–orbit coupling a gap in r²SCAN+rVV10 is usually too narrow, so it needn't be nearer the real one than the gap without."], "values": {"formation_energy_eV_per_atom": -0.972, "energy_above_hull_meV_per_atom": 6, "cohesive_energy_eV_per_atom": 3.96, "band_gap_eV": 1.24, "gap_is_direct": true, "least_direct_gap_eV": 1.24, "density_g_per_cm3": 6.89, "volume_Å3_per_atom": 26.43, "magnetic_order": "none", "formation_energy_with_spin_orbit_eV_per_atom": -0.869, "band_gap_with_spin_orbit_eV": 0.77, "least_direct_gap_with_spin_orbit_eV": 0.77, "dimensions_of_bonding": 3, "is_polar": false, "nearest_neighbours_Å": {"Sr–S": 2.97, "Pb–S": 2.98}, "neighbours": {"Sr": "6 S at 2.97 Å [SrS₆ octahedron]", "Pb1": "6 S at 2.98 Å [PbS₆ octahedron]", "Pb2": "6 S at 2.98 Å [PbS₆ octahedron]", "Pb3": "6 S at 2.98 Å [PbS₆ octahedron]", "S1": "1 Sr at 2.97 Å and 5 Pb at 2.98 Å", "S2": "1 Sr at 2.97 Å and 5 Pb at 2.98 Å"}, "lowest_mixture_of_other_formulas": [{"formula": "PbS", "space_group": "Fm-3m", "share_of_atoms": 0.667, "formation_energy_eV_per_atom": -0.671, "structure_is_from": "the Materials Project"}, {"formula": "SrPbS2", "space_group": "P4/mmm", "share_of_atoms": 0.333, "formation_energy_eV_per_atom": -1.591, "structure_is_from": "OQMD"}], "energy_above_that_mixture_meV_per_atom": 6}, "structure": {"cell": {"a": 7.296, "b": 12.637, "c": 7.298, "beta": 109.47}, "sites": [["Sr", "2a", 0, 0, 0], ["Pb", "2d", 0, 0.5, 0.5], ["Pb", "4g", 0, 0.3334, 0], ["Pb", "4h", 0, 0.1668, 0.5], ["S", "4i", 0.2495, 0, 0.7503], ["S", "8j", 0.2493, 0.1665, 0.2491]], "relaxed_in": "r²SCAN+rVV10", "before_relaxation": {"source": "a calculated one from the Alexandria database", "space_group": "C2/m", "cell": {"a": 7.365, "b": 12.754, "c": 7.365, "beta": 109.44}, "sites": [["Sr", "2a", 0, 0, 0], ["Pb", "2d", 0, 0.5, 0.5], ["Pb", "4g", 0, 0.3332, 0], ["Pb", "4h", 0, 0.1665, 0.5], ["S", "4i", 0.2494, 0, 0.7504], ["S", "8j", 0.2492, 0.1664, 0.2489]]}}, "notes_on_the_results": {"notes": ["Through its 6 S, Sr shares edges with 12 Pb, and corners with 6 Pb. Through their 6 S, Pb1 and Pb3 each share edges with 2 Sr and 10 Pb, and corners with 2 Sr and 4 Pb (Pb–S–Pb 180°). Through its 6 S, Pb2 shares edges with 3 Sr and 9 Pb, and corners with 6 Pb (Pb–S–Pb 180°).", "The relaxed crystal is itself among the listed phases, one from Alexandria.", "No moments survive from a start with parallel spins.", "The band gap is direct, at the zone-boundary point k = (0, 1, 0). Here k is in the reciprocal axes of the conventional cell."], "on_the_method": {"known_error": "On compounds with a large volume per atom in our tests, it missed measured formation enthalpies by 0.06 eV per atom and volumes by 1.7% on average. Its competing phases and elements may have used any of our builds. Put on one zero, their energies agreed within 0.13 meV per atom in nine of ten, but about one magnetic run in fifty ended in another state."}}, "run_times": {"relaxation_and_ground_state": ["The learned potential PET-MAD, first guess at the structure, which DFT may not use (12 atoms): 9 s on 4 vCPUs (Intel Xeon).", "r²SCAN+rVV10 single point, 2 runs (12 atoms, 3×3×3 k-mesh): 5 s and 20 s (spin-polarised) on 4 vCPUs.", "r²SCAN+rVV10 relaxation, 2 runs (12 atoms): 6 s (3×3×3 k-mesh, 5 steps) and 7 s (5×5×5 k-mesh, 2 steps) on 16 vCPUs (Intel Xeon).", "r²SCAN+rVV10 single point with band energies, 2 runs (12 atoms, 32 k-points): 9 s (bands at 38 k-points) and 10 s (bands at 79 k-points) on 16 vCPUs.", "r²SCAN+rVV10 single point with band energies (12 atoms, 32 k-points, bands at 17 k-points): 19 s on 4 vCPUs (Intel Xeon).", "r²SCAN+rVV10+SOC single point with band energies, 2 runs (12 atoms, 3×3×3 k-mesh): 12 s (bands at 9 k-points) and 15 s (with a search for the band edges over many further k-points) on 16 vCPUs.", "Together these used 19 vCPU-minutes."]}}